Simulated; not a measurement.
{"formula": "K4Y3MnS8", "space_group": "R-3m", "property": "relaxed structure and formation energy", "method": {"name": "r²SCAN+rVV10", "program": "dft"}, "notes": ["A learned potential took the relaxation's first steps, and DFT finished it. No distortion of lower symmetry was looked for, except any that an order of spins or orbitals brings, so the crystal may be unstable against one.", "The hull is built from a list of measured and predicted phases of these elements, in the same method. Most of those were relaxed by a learned potential and then loosely by DFT, which in a few left the potential's cell as it was.", "In our tests the cohesive energies of 22 transition metals missed by 0.4 eV per atom on average, and a compound carries its elements' errors in proportion.", "The states at the Fermi level are averaged over about 0.1 eV.", "A label such as K1 counts that element's sites, in the structure's order.", "Our list of phases has no other structure of this formula, so none was compared.", "Without a U, r²SCAN+rVV10 can turn an insulating sulfide or selenide with moments into a metal, as r²SCAN did GaV₄S₈ in our tests, though most such metals had no gap in HSE06 either.", "r²SCAN+rVV10 can give a metal moments that are too large, or that the real one lacks, and can choose the wrong order."], "caution": "Some of these results are doubtful; see the notes after them.", "values": {"formation_energy_eV_per_atom": -1.895, "energy_above_hull_meV_per_atom": 55, "cohesive_energy_eV_per_atom": 4.69, "band_gap_eV": 0.0, "states_at_fermi_level_per_eV_per_atom": 0.19, "unenhanced_sommerfeld_coefficient_mJ_per_K2_per_mol_of_atoms": 0.44, "density_g_per_cm3": 3.12, "volume_Å3_per_atom": 24.47, "magnetic_order": "ferromagnetic", "kind_of_order_is_decided_in_this_method": false, "net_moment_μB_per_formula_unit": 4.0, "dimensions_of_bonding": 3, "is_polar": false, "nearest_neighbours_Å": {"Mn–S": 2.59, "Y–S": 2.73, "K–S": 3.12}, "neighbours": {"K1": "6 S at 3.25 Å [KS₆ octahedron, angles 79 to 101°]", "K2": "6 S at 3.12 Å [KS₆ octahedron, angles 74 to 106°]", "Y": "6 S (2 at 2.73 and 4 at 2.74 Å) [YS₆ octahedron, angles 82 to 98°]", "Mn": "6 S at 2.59 Å [MnS₆ octahedron]", "S1": "3 Y at 2.73 Å and 3 K at 3.12 Å", "S2": "1 Mn at 2.59 Å, 2 Y at 2.74 Å and 3 K (2 at 3.12 and 1 at 3.25 Å)"}, "shortest_distances_of_other_pairs_Å": {"K–K": 3.95, "Y–Y": 3.95, "Y–Mn": 3.95}, "lowest_mixture_of_other_formulas": [{"formula": "KYS2", "space_group": "R-3m", "share_of_atoms": 0.75, "formation_energy_eV_per_atom": -2.206, "structure_is_from": "the Materials Project"}, {"formula": "K2Mn3S4", "space_group": "P2/c", "share_of_atoms": 0.188, "formation_energy_eV_per_atom": -1.298, "structure_is_from": "the Materials Project"}, {"formula": "K2S5", "space_group": "P2_12_12_1", "share_of_atoms": 0.036, "formation_energy_eV_per_atom": -0.723, "structure_is_from": "the Materials Project"}, {"formula": "K2S3", "space_group": "Cmc2_1", "share_of_atoms": 0.026, "formation_energy_eV_per_atom": -0.972, "structure_is_from": "the Materials Project"}], "energy_above_that_mixture_meV_per_atom": 55}, "structure": {"cell": {"a": 7.891, "c": 21.784}, "sites": [["K", "3a", 0, 0, 0], ["K", "9e", 0.5, 0, 0], ["Y", "9d", 0.5, 0, 0.5], ["Mn", "3b", 0, 0, 0.5], ["S", "6c", 0, 0, 0.2357], ["S", "18h", 0.1582, 0.8418, 0.5658]], "relaxed_in": "r²SCAN+rVV10", "before_relaxation": {"source": "a calculated one from the Alexandria database", "space_group": "R-3m", "cell": {"a": 7.95, "c": 22.055}, "sites": [["K", "3a", 0, 0, 0], ["K", "9e", 0.5, 0, 0], ["Y", "9d", 0.5, 0, 0.5], ["Mn", "3b", 0, 0, 0.5], ["S", "6c", 0, 0, 0.235], ["S", "18h", 0.1574, 0.8426, 0.5649]]}}, "notes_on_the_results": {"notes": ["Through its 6 S, Y shares edges with 4 Y and 2 Mn. Through its 6 S, Mn shares edges with 6 Y. That count leaves out K.", "The formation energy is relative to bcc K, hcp Y (ferromagnetic in r²SCAN+rVV10, unlike the real metal; the moments lower that metal by about 40 meV per Y atom), antiferromagnetic δ-Mn (lower in r²SCAN+rVV10 than its usual form) and orthorhombic S₈.", "The magnetic order is undecided, since the lowest states are too close to rank with confidence.", "The Mn ions lie on a symmetry axis and, by a rough count from the net moment, may have their d level partly filled. Uniform strains that split it led to no clearly lower state, but no run started from a Jahn–Teller distortion that alternates from ion to ion. So r²SCAN+rVV10 could have missed a gap that needs such a distortion, or an order of the orbitals or charges.", "Its Fermi level lies about 0.2 eV below a gap of about 1.6 eV, with 1 hole between them for every 16 atoms."], "on_the_method": {"known_error": "On compounds with a large volume per atom in our tests, it missed measured formation enthalpies by 0.06 eV per atom and volumes by 1.7% on average. Its competing phases and elements may have used any of our builds. Put on one zero, their energies agreed within 0.13 meV per atom in nine of ten, but about one magnetic run in fifty ended in another state."}}, "run_times": {"relaxation_and_ground_state": ["The learned potential PET-OMat, first guess at the structure, which DFT may not use (16 atoms): 9 s on 4 vCPUs (AMD EPYC).", "r²SCAN+rVV10 single point, 2 runs (16 atoms, spin-polarised): 16 s (50 k-points, light settings) and 17 s (3×3×3 k-mesh) on 4 vCPUs (Intel Xeon).", "r²SCAN+rVV10 single point, 13 runs (spin-polarised): from 7 s (16 atoms, 256 k-points, light settings) to 2.6 min (64 atoms, 64 k-points, light settings) on 16 vCPUs, summing to 9.4 min.", "r²SCAN+rVV10 relaxation (16 atoms, 100 k-points, spin-polarised, 4 steps): 15 s on 16 vCPUs (Intel Xeon).", "r²SCAN+rVV10 single point with band energies, 2 runs (16 atoms, 784 k-points, spin-polarised): 36 s (bands at 3 k-points) and 1.8 min (bands at 90 k-points) on 16 vCPUs (Intel Xeon).", "Together these used 3.3 vCPU-hours."]}}